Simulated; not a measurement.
{"fragment": "AlH3(N(CH3)3)", "formula": "AlC3H12N", "covered_by": "F*, 10 in the cell, or 9.8 a nm²", "face": "IrAl(110)", "about": "Part of a network of reactions for the thermal atomic layer deposition of IrAl on itself. The slab was cut from the crystal at rev-vdW-DF2's lattice (a = 3.006 Å), and is 6.5 Å thick, with its lowest 50% of atoms held and Al and Ir outermost. In rev-vdW-DF2 it had the lowest surface energy, by only 1 to 3%, of 8 endings of 5 low-index faces that aren't polar, each in its smallest cell, at chemical potentials midway between those of the film's equilibria with its two neighbouring solids. In rev-vdW-DF2's tests of this slab with Cl, CO and an adatom, a finer k-mesh than the energies' moved an energy of adsorption by up to 0.04 eV (2.2%), a wider cell (where the site was the same) by 0.02 eV (1.0%), and more held layers by 0.08 eV (4.1%), where the percentages are of those energies' mean size.", "method": "Plane-wave PAW DFT in our DFT code. rev-vdW-DF2 made the structures and vibrations, from starts that learned potentials proposed, and r²SCAN+rVV10, optB88-vdW and RPBE are single points on those structures. optB88-vdW is close kin to rev-vdW-DF2, so their agreement shows little. RPBE has no dispersion, so it binds large fragments too weakly, to the slab and to each other. A star marks what is adsorbed. Energies are electronic, with no zero-point energy unless they say so. PET-MAD ran with D3 dispersion. The slab is Al32Ir32, with its lowest 32 atoms held, in a cell of 1.02 nm² by 25 Å, with a dipole correction. Its k-mesh is 2×2 shifted for structures and 3×3 for energies, which are extrapolated from a Gaussian smearing of 0.2 eV. Each energy had a search for lower electronic states. rev-vdW-DF2's also tested for a magnet, and the other methods have spin only where it found one. In a bond or a structure the slab's atoms are marked (s) and the layer's (l), and z is from the slab's highest atom under the layer alone. Atoms count as bonded within 1.22 times the sum of their covalent radii plus 0.1 Å, and hollows of different stacking aren't told apart. Wavenumbers are with the slab held still, so by the reduced mass the stretch of a bond to one of its atoms is too low, by up to about half where that atom is much the lighter. The layer is held still too, so the stretch of a heavy atom's bond to one of its light atoms can be several times too low. The layer's copies are spectators, and whatever the equation names is added to them. Every structure has that same count, which stay whole on the slab but are arranged anew, and its energy is taken against the layer alone, as its own search arranged it, which needn't be the lowest way. What is added can squeeze the spectators into the rest of a small cell, which can cost more than on a wide face at this coverage. Only a metal atom that is added, bare or in a complex, may bond to spectators, and not if one of its ligands is their like. Any other bond to one counts as another species, and so as another step. Whether such a layer would form, or last at a process's temperature, isn't tested here.", "the_layer_alone_in_rev-vdW-DF2": {"copies_by_their_bonds": {"F to 1 Al": 4, "F to 2 Al and 1 Ir": 2, "F to 1 Al and 1 Ir": 2, "F to 2 Al": 2}, "it_rebuilds_the_face": "It moves atoms of the slab by up to about 1.5 Å."}, "known_errors": ["Against 9 binding energies of H, O and small molecules on Ru, Rh and Ir, derived from measurements, the mean absolute error was 0.33 eV (29% of the mean size) in rev-vdW-DF2, 0.49 (43%) in r²SCAN+rVV10, 0.33 (29%) in optB88-vdW and 0.29 (25%) in RPBE. In rev-vdW-DF2, all of them were too strong. RPBE's error is mostly that of NH₃ and two alkanes, which it binds too weakly or not at all. In rev-vdW-DF2, 7 differences between them of over 0.2 eV (0.61 on average) were 25% off, and 100% had the right sign. So rev-vdW-DF2 missed our pass mark (0.2 eV and 25%, with differences under 50% off and 85% right in sign). Trends between faces are barely tested. No measured case had a halogen, a precursor or a large ligand, or was on Mo or a compound.", "In all 26 whole reactions that were checked against tabulated enthalpies (of metal halides, carbonyls and RuO₄), all four methods put the way from the gaseous precursor to the film too far uphill, by a mean 1.6 to 1.9 eV a molecule (47% to 57% of the mean size). Their spread doesn't show this error, and how it's shared among the steps is unknown.", "That check is of clean faces. Among spectators only two values were checked, water's binding among O on Ru and CO's barrier to burning among O on Rh (with 0.44 of a layer, against the measured 0.5), and the mean absolute error was 0.18 eV (20% of the mean size) in rev-vdW-DF2, 0.33 (37%) in r²SCAN+rVV10, 0.18 (21%) in optB88-vdW and 0.27 (30%) in RPBE. These are too few for a pass.", "A lower arrangement may exist. A fragment that is no step's reactant has seldom had such a start.", "Of 161 random states and tops on covered faces, a search twice as long from another seed found one lower by over 0.1 eV for 29 (18%), by 1.12 eV at most, and only a higher one for 25. It found one for 1 of the 2 that had none.", "In 14 random cases with no spin in the narrower cells, VASP's r²SCAN+rVV10 gave the saddles' heights over their two ends within 0.008 eV of this program's on average (1.0% of their mean size), and 0.04 eV at worst."], "search": "The learned potential PET-MAD relaxed 112 starts, and then 64 changes to the lowest. The starts brought the free molecule down onto the layer or into a hole in it, or took its poses from the clean face, so a lower form may lie behind a barrier. Some were set aside, as it broke up (29 starts). Another learned potential relaxed the lowest again. DFT relaxed 4 of the proposed structures.", "reaction": "AlH3(N(CH3)3)(g) → AlH3(N(CH3)3)*", "its_energy_eV": {"covered": {"rev-vdW-DF2": -4.94, "r²SCAN+rVV10": -5.59, "optB88-vdW": -4.93, "RPBE": -3.78, "range": "1.81 eV, 38% of their mean size (0.66 eV without RPBE)", "signs": "agree"}}, "entrance": "PET-MAD pressed the molecule through the layer onto the slab and lifted it off in several ways, and DFT relaxed only the highest point of the lowest one or two, with the height of its centre held and springs that keep its bonds from stretching far, which can raise it. A point whose layer then moved by over 0.8 Å is passed over, so the easiest way in may be lower. It lay 3.5 Å from the slab, and at -0.56 eV against the free molecule in rev-vdW-DF2. So no clear barrier over the gas was seen, but the potential may hide one further in.", "in_rev-vdW-DF2": {"bonded": "Al to 2 Al and 2 Ir; H to 1 Ir (×2); H to 1 Al; Al to a spectator's F", "bonds_to_the_slab_Å": {"Al1–Ir(s)": [2.52, 2.61], "Al1–Al(s)": [2.75, 2.8], "H15–Ir(s)": [1.64], "H16–Al(s)": [1.76], "H17–Ir(s)": [1.66]}, "own_bonds_Å": {"Al1–N6": 2.01, "C2–N6": 1.49, "N6–C7": 1.5, "N6–C11": 1.5, "Al1–H16": 1.79, "Al1–H17": 1.91}, "bader_charge_e": 1.07, "bader_charges_e": {"Al1": 2.32, "C2": 0.28, "N6": -1.15, "C7": 0.25, "C11": 0.23}, "work_function_eV": {"the_layer_alone": 6.63, "with_it": 4.74}, "wavenumbers_cm-1": "63 88 126 167 179 224 249 271 305 319 331 367 398 411 434 462 553 763 778 799 938 950 966 1041 1094 1099 1146 1213 1223 1235 1318 1396 1406 1431 1440 1443 1452 1461 1468 1481 1860 1989 2944 2948 2952 3031 3036 3043 3064 3070 3085", "to_the_nearest_spectators_Å": ["Al1–F(l) 1.89", "H12–F(l) 2.05", "H10–F(l) 2.05"], "structure_Å": "Al1 0.00 0.00 0.57; C2 -1.09 1.11 3.03; H3 -2.08 0.81 2.66; H4 -1.10 1.12 4.13; H5 -0.84 2.11 2.66; N6 -0.06 0.13 2.57; C7 1.27 0.53 3.13; H8 2.01 -0.22 2.86; H9 1.18 0.58 4.23; H10 1.55 1.52 2.74; C11 -0.40 -1.23 3.12; H12 -1.40 -1.52 2.80; H13 -0.36 -1.18 4.22; H14 0.32 -1.96 2.75; H15 1.65 1.18 0.05; H16 -1.52 0.94 0.42; H17 -1.04 -1.57 0.22; Al(s) 1.81 -1.36 -1.08; Al(s) -1.66 1.11 -1.32; Ir(s) 0.97 1.19 -1.44; Ir(s) -0.74 -1.54 -1.41; F(l) 1.54 -1.08 0.76; F(l) -2.80 -2.41 1.59; F(l) 1.12 3.13 1.54"}, "notes": ["So that value says nothing of the layer's effect, and isn't given."], "doubts": ["Some of these results are doubtful; see the notes after them."], "notes_on_the_results": {"doubts": ["AlH3(N(CH3)3)*, with the layer, moves an atom of the slab by about 1.52 Å, so it doesn't simply lie on the face as that was cut.", "On PET-MAD 29 of 112 starts of AlH3(N(CH3)3)* broke up, so it may split where it reaches the slab, as most of those starts put it in a ready hole in the layer. Its state is only the lowest that stayed whole."]}, "run_times": ["a search for a fragment's layers with the learned potential PET-MAD (84 atoms): 1,885 s on 16 vCPUs (AMD EPYC).", "anneals by molecular dynamics, and relaxations with a learned potential, and not DFT (74 atoms): 93 s on one shared H100.", "relaxations with a learned potential, and not DFT, 2 runs (74 to 91 atoms): 2 s each on one shared H100.", "rev-vdW-DF2 relaxation of a slab in our DFT code, 9 runs (74 to 91 atoms): 43 to 263 s each on 16 vCPUs (AMD EPYC, Intel Xeon).", "rev-vdW-DF2 single point on a slab in our DFT code, with a search for lower electronic states, 9 runs (74 to 91 atoms): 18 to 481 s each on 16 vCPUs (AMD EPYC, Intel Xeon).", "a search for a fragment's poses with the learned potential PET-MAD (81 atoms): 1,036 s on 16 vCPUs (Intel Xeon).", "a search for a fragment's poses among spectators with the learned potential PET-MAD (91 atoms): 1,530 s on 16 vCPUs (AMD EPYC).", "r²SCAN+rVV10 single point on a slab in our DFT code, with a search for lower electronic states, 5 runs (74 to 91 atoms): 101 to 311 s each on 16 vCPUs (AMD EPYC, Intel Xeon).", "optB88-vdW single point on a slab in our DFT code, with a search for lower electronic states, 5 runs (74 to 91 atoms): 31 to 150 s each on 16 vCPUs (AMD EPYC, Intel Xeon).", "RPBE single point on a slab in our DFT code, with a search for lower electronic states, 5 runs (74 to 91 atoms): 24 to 73 s each on 16 vCPUs (AMD EPYC, Intel Xeon).", "rev-vdW-DF2 force constants of an adsorbate by finite differences in our DFT code, 3 runs (91 atoms): 432 to 900 s each on 16 vCPUs (AMD EPYC, Intel Xeon).", "rev-vdW-DF2 relaxation with a molecule's height held in our DFT code, with the learned potential PET-MAD choosing the steps, 2 runs (91 atoms): 122 to 162 s each on 16 vCPUs (AMD EPYC, Intel Xeon)."]}